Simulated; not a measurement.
{"formula": "Ti6FeRu5", "space_group": "Immm", "property": "Mössbauer parameters", "of": {"nucleus": "99Ru"}, "method": {"name": "r²SCAN", "program": "dft", "known_error": "In our tests its isomer shifts missed 11 measured ones by 0.06 mm/s on average, of a range of 1.9."}, "notes": ["The parameters are for atoms at rest. Velocities are for the γ ray of 89.4 keV. The coupling is eQVzz, for the excited level's tabulated quadrupole moment Q of +231 mb (Stone, IAEA, INDC(NDS)-0833, 2021). A site's number counts its element's sites in the structure's order.", "The isomer shift is against Ru metal, from the density at the nucleus by a straight line that is fitted to the measured shifts of 11 sites. Four of those are complex ions, which we calculated in salts of our own choice. We haven't compared this nucleus's calculated couplings with measured ones.", "The remaining notes are on the crystal's structure and ground state.", "r²SCAN puts the magnetic metals Cr, Fe and Co too low in energy beside many of their compounds, so one that has been made can seem unstable, most of all where that element is among its competing phases."], "values": {"sites": {"Ru1": {"isomer_shift_mm_per_s": 0.07, "quadrupole_coupling_mm_per_s": 0.14, "Vzz_1e21_V_per_m2": 1.78, "asymmetry": 0.52, "Vzz_axis": "along b"}, "Ru2": {"isomer_shift_mm_per_s": 0.08, "quadrupole_coupling_mm_per_s": -0.06, "Vzz_1e21_V_per_m2": -0.76, "asymmetry": 0.63, "Vzz_axis": "along b"}, "Ru3": {"isomer_shift_mm_per_s": 0.04, "quadrupole_coupling_mm_per_s": 0.02, "Vzz_1e21_V_per_m2": 0.21, "asymmetry": 0.32, "Vzz_axis": "along a"}}, "mean_isomer_shift_mm_per_s": 0.06}, "structure": {"cell": {"a": 4.31, "b": 6.1, "c": 12.926}, "sites": [["Ti", "4g", 0, 0.2461, 0], ["Ti", "8l", 0, 0.2521, 0.3351], ["Fe", "2b", 0, 0.5, 0.5], ["Ru", "2c", 0.5, 0.5, 0], ["Ru", "4i", 0, 0, 0.1655], ["Ru", "4j", 0.5, 0, 0.3332]], "relaxed_in": "r²SCAN", "starting_structure": "a calculated one from the Alexandria database"}, "ground_state": {"method": "r²SCAN", "program": "dft", "energy_above_hull_meV_per_atom": 9, "magnetic_order": "none"}, "notes_on_the_results": {"notes": ["By Löwdin's projections, Ru1's d orbitals hold 7.43 electrons, and dxy + dx²−y² − (dxz + dyz)/2 − dz² is +0.02, with z along the axis of Vzz; Ru2's d orbitals hold 7.43 electrons, and dxy + dx²−y² − (dxz + dyz)/2 − dz² is −0.01, with z along the axis of Vzz; Ru3's d orbitals hold 7.43 electrons, and dxy + dx²−y² − (dxz + dyz)/2 − dz² is 0.00, with z along the axis of Vzz. These counts move charge from anions to cations, so they compare only between sites with like neighbours, and to about 0.03 electron. A positive imbalance makes Vzz more positive, but uneven p orbitals, which aren't counted, often outweigh it."]}, "run_times": {"this_property": ["r²SCAN single point with electric field gradients, 2 runs (12 atoms): 12 s (540 k-points) and 21 s (1,125 k-points) on 16 vCPUs (AMD EPYC).", "r²SCAN single point (12 atoms, 540 k-points): 15 s on 16 vCPUs (AMD EPYC).", "Together these used 13 vCPU-minutes."]}}